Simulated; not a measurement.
{"formula": "IrInSn3", "space_group": "Pmma", "property": "relaxed structure and formation energy", "method": {"name": "r²SCAN", "program": "dft", "known_error": "On alloys and other crystals with few anions or none in our tests, it missed measured formation enthalpies by 0.05 eV per atom and volumes by 1.5% on average. Its competing phases and elements may have used any of our builds. Put on one zero, their energies agreed within 0.13 meV per atom in nine of ten, but about one magnetic run in fifty ended in another state."}, "notes": ["A learned potential took the relaxation's first steps, and DFT finished it. No distortion of lower symmetry was looked for, except any that an order of spins or orbitals brings, so the crystal may be unstable against one.", "The values with spin–orbit coupling rest on a further run, with no atom moved. All the others leave it out.", "The hull is built from a list of measured and predicted phases of these elements, in the same method. Most of those were relaxed by a learned potential and then loosely by DFT, which in a few left the potential's cell as it was.", "In our tests the cohesive energies of 22 transition metals missed by 0.4 eV per atom on average, and a compound carries its elements' errors in proportion.", "The states at the Fermi level are averaged over about 0.1 eV.", "A label such as Sn1 counts that element's sites, in the structure's order.", "The formation energy is relative to fcc Ir, tetragonal In and grey Sn.", "r²SCAN puts grey tin, the reference for Sn, about 0.1 eV per atom too far below white tin, the metal (against the real difference in Mehl et al., arXiv:2010.07168). So a metal's formation energy can be about 0.1 eV too high for each Sn atom, as our fit to measured intermetallics also finds, with a wide scatter. That changes its energy above the hull only where elemental Sn is a competing phase."], "structure": {"cell": {"a": 8.886, "b": 4.513, "c": 6.098}, "sites": [["Ir", "2e", 0.25, 0, 0.003], ["In", "2f", 0.25, 0.5, 0.7375], ["Sn", "2f", 0.25, 0.5, 0.2604], ["Sn", "4i", 0.0024, 0, 0.7399]], "relaxed_in": "r²SCAN", "before_relaxation": {"source": "a calculated one from the Alexandria database", "space_group": "Pmma", "cell": {"a": 8.965, "b": 4.538, "c": 6.167}, "sites": [["Ir", "2e", 0.25, 0, 0.0053], ["In", "2f", 0.25, 0.5, 0.738], ["Sn", "2f", 0.25, 0.5, 0.2614], ["Sn", "4i", 0.0035, 0, 0.7392]]}}, "values": {"formation_energy_eV_per_atom": -0.115, "energy_above_hull_meV_per_atom": 116, "cohesive_energy_eV_per_atom": 3.98, "band_gap_eV": 0.0, "states_at_fermi_level_per_eV_per_atom": 0.44, "unenhanced_sommerfeld_coefficient_mJ_per_K2_per_mol_of_atoms": 1.03, "density_g_per_cm3": 9.01, "volume_Å3_per_atom": 24.45, "magnetic_order": "none", "formation_energy_with_spin_orbit_eV_per_atom": -0.109, "band_gap_with_spin_orbit_eV": 0.0, "states_at_fermi_level_with_spin_orbit_per_eV_per_atom": 0.44, "dimensions_of_bonding": 3, "is_polar": false, "nearest_neighbours_Å": {"Ir–Sn": 2.72, "Ir–In": 2.78}, "neighbours": {"Ir": "6 Sn (2 at 2.72, 2 at 2.74 and 2 at 2.75 Å) and 2 In at 2.78 Å", "In": "2 Ir at 2.78 Å and 6 Sn (1 at 2.91, 4 at 3.15 and 1 at 3.19 Å)", "Sn1": "2 Ir at 2.75 Å, 2 In at 2.91 and 3.19 Å and 4 Sn at 3.18 Å", "Sn2": "2 Ir at 2.72 and 2.74 Å, 4 Sn (1 at 2.93, 1 at 3.17 and 2 at 3.18 Å) and 2 In at 3.15 Å"}, "lowest_mixture_of_other_formulas": [{"formula": "Ir3In3Sn4", "space_group": "Im-3m", "share_of_atoms": 0.667, "formation_energy_eV_per_atom": -0.346, "structure_is_from": "our own calculations"}, {"formula": "Sn", "share_of_atoms": 0.333}], "energy_above_that_mixture_meV_per_atom": 116}, "notes_on_the_results": {"notes": ["Another structure of this formula, one from our own calculations in space group P3_121, lies 66 meV per atom below the crystal. That structure has a formation energy of −0.181 eV per atom and 23.2 Å³ per atom, and is listed with 15 atoms in its primitive cell. On its own mesh of k-points, that structure's gap is zero in r²SCAN.", "No lower state came from starting with parallel or opposed spins."]}, "run_times": {"relaxation_and_ground_state": ["The learned potential PET-MAD, first guess at the structure, which DFT may not use (10 atoms): 19 s on 4 vCPUs (Intel Xeon).", "r²SCAN single point, 7 runs (10 atoms): from 13 s (144 k-points, light settings) to 45 s (378 k-points) on 4 vCPUs (Intel Xeon), summing to 2.9 min.", "r²SCAN single point, 4 runs (20 atoms, spin-polarised, light settings): from 7 s (60 k-points) to 24 s (72 k-points) on 16 vCPUs, summing to 57 s.", "r²SCAN relaxation, 2 runs (10 atoms): 7 s (144 k-points, 5 steps) and 16 s (378 k-points, 4 steps) on 16 vCPUs.", "r²SCAN single point with band energies (10 atoms, 210 k-points, bands at 180 k-points): 14 s on 16 vCPUs (Intel Xeon).", "r²SCAN single point with density of states (10 atoms, 108 k-points, 864-point k-mesh for the density of states): 7 s on 16 vCPUs (AMD EPYC).", "r²SCAN+SOC single point with density of states (10 atoms, 108 k-points, 864-point k-mesh for the density of states): 33 s on 16 vCPUs (AMD EPYC).", "Together these used 48 vCPU-minutes."]}}